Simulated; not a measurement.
{"formula": "Cs2CaPuCl6", "space_group": "Fm-3m", "property": "magnetic ground state among collinear orders", "method": {"name": "r²SCAN+rVV10", "program": "dft", "known_error": "On compounds of Ce, Yb and the actinides in our tests, it told rightly whether a magnet has a net moment or is an antiferromagnet in 29 of 41, and gave moments to 30 of 43 that have no magnetic order."}, "notes": ["The moments are spins alone, and a site's is that within a sphere whose radius is about 0.4 of its atom's shortest bond.", "The values with spin–orbit coupling rest on a further run, with no atom moved and the spins started along c. All the others leave it out. A small change in an actinide's spin doesn't show that the coupling matters little.", "A partly filled 5f shell has several states in r²SCAN, and a calculation can end in one that is up to 0.1 eV per atom above the lowest, with another gap and another ranking of the magnetic orders. In our tests, r²SCAN put plutonium's dihalides, Pu₂Cl₅ and Pu₂Br₅ 50 to 150 meV per atom below mixtures of the metal and the trihalide. That is doubtful, since a study of the phase diagram of Pu and PuCl₃ found no lower chloride (Los Alamos report LADC-5728).", "The moments on plutonium are the spins alone, without the orbital moment, which opposes the spin and is usually as large or larger. The real moments on plutonium, and their order, may be quite different, or they may vanish. With five 5f electrons plutonium's real moment is about 1 μB at most, and with six it is zero, so a larger spin here doesn't mean a larger real moment.", "r²SCAN puts the filled 5f levels of plutonium too high and the empty ones too low, so the real gap may be much wider than r²SCAN's, as it was by 1.5 to 2 eV in our tests of three dioxides.", "The ground state's two gaps alone don't show whether spin–orbit coupling has inverted the bands.", "With spin–orbit coupling a gap in r²SCAN+rVV10 is usually too narrow, unless the bands are inverted, so it needn't be nearer the real one than the gap without."], "caution": "Some of these results are doubtful; see the notes after them.", "values": {"magnetic_order": "ferromagnetic", "kind_of_order_is_decided_in_this_method": true, "net_moment_μB_per_formula_unit": 6.0, "magnetisation_T": 0.21, "site_moments_μB": {"Pu": 5.4}, "with_spin_orbit": {"sizes_of_spin_moments_μB": {"Pu": 5.22}, "net_spin_moment_μB_per_formula_unit": 5.86}, "without_it_on_the_same_k_points": {"sizes_of_spin_moments_μB": {"Pu": 5.4}, "net_spin_moment_μB_per_formula_unit": 6.0}, "list_of_orders_from_another_structure_or_filling": [{"order": "parallel spins", "energy_meV_per_magnetic_atom": 0}, {"order": "spins opposed in 1/3 of the Pu–Pu pairs at 7.73 Å", "energy_meV_per_magnetic_atom": 1.4}, {"order": "spins opposed in all of the Pu–Pu pairs at 7.73 Å", "energy_meV_per_magnetic_atom": 182}]}, "structure": {"cell": {"a": 10.955}, "sites": [["Cs", "8c", 0.25, 0.25, 0.25], ["Ca", "4a", 0, 0, 0], ["Pu", "4b", 0.5, 0.5, 0.5], ["Cl", "24e", 0.2446, 0, 0]], "relaxed_in": "r²SCAN+rVV10", "starting_structure": "a calculated one from the Alexandria database"}, "ground_state": {"method": "r²SCAN+rVV10", "program": "dft", "energy_above_hull_meV_per_atom": 29}, "notes_on_the_results": {"notes": ["By their coarse meshes of k-points, the list's energies can be several meV off.", "The runs in the list of orders had another structure, spin state or filling of the orbitals than the ground state, so their energies don't measure the coupling of its spins.", "This is the lowest state found from ten collinear starts. The list's distances and energies, per Pu, are from rougher runs with fewer k-points, on one structure close to the final one. With the two compared states relaxed and with the full k-points, the best other state lies 1.5 meV per Pu higher. In the list, the state at +182 is a metal.", "Parallel spins gain 315 meV per Pu on leaving the crystal's symmetry, under which the electrons share a degenerate level's orbitals equally. That comes from filling some of those orbitals rather than others, together with the distortion, and mostly from the filling if the atoms hardly move.", "Spin–orbit coupling, which the search of orders leaves out, splits an f shell's levels by itself, so the real crystal may gain nothing by distorting.", "A distortion to a lower symmetry strains the crystal by up to 0.3% and shifts atoms by up to 0.02 Å, which is averaged out in the structure that is given."]}}